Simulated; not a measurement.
{"molecule": "PtOF2", "what": "The cross section and rate for the ionisation of difluorooxoplatinum by electrons, with its polarisability, in the gas", "formula": "F2OPt", "about": "Each species is calculated as one molecule in vacuum, in its lowest form found. Molecules are chosen to fill series, and some have never been made.", "series": ["The ions of MOF2, in the gas", "The ions of Pt(O)X2, in the gas", "The ions of PtOFₙ, in the gas"], "method": {"structure": "The lowest form found of the neutral, a triplet, from starts that the learned potential OrbMol-v2 proposed. It was relaxed in ωB97X-D3(BJ), in PySCF.", "cross_section": "The binary-encounter-Bethe (BEB) model of Kim and Rudd (Phys. Rev. A 50, 3954), a formula with no fitted constant, on the binding and kinetic energies of Hartree–Fock orbitals from PySCF 2.15.1. Those are in def2-TZVP. The level with the largest share (100%) of the orbital that ωB97X-D3(BJ)'s ion lacks is moved to ωB97M-V's vertical ionisation energy, as is any that lies above that, and the others keep Hartree–Fock's energies, which are often too deep. The rates depend strongly on those levels, so they're rougher than the peak. It's the total over all the ions that a collision gives, but leaves out excitation followed by autoionisation. Orbitals of like energies are listed together. Atoms beyond Ne have that basis uncontracted, and SBKJC core potentials, after Huo and Kim (Chem. Phys. Lett. 319, 576). Ionisation from those cores is left out.", "on_G₀W₀'s_levels": "The same sum, on ωB97X-D3(BJ)'s orbitals in that basis, with their binding energies from PySCF's G₀W₀ (density-fitted, by analytic continuation), and with no level moved. Each estimates a band of the photoelectron spectrum, without spin–orbit coupling, though beyond about 20 eV a real band often breaks up into satellites. Levels that DFT puts deeper than 40 eV only keep DFT's energies, and are marked so. A level's make-up is Löwdin's, in the free atoms' orbitals. Each spin has levels of its own, which only roughly stand for the ion's multiplets.", "dipole_and_polarisability": "ωB97M-V without its VV10 term, in PySCF, with all electrons in x2c-TZVPPall and diffuse functions. The polarisability is the electronic part alone, from the dipole in small static fields."}, "checks_against_measurements": ["On 1 measured peak cross section of a transition metal's compound, BEB on Hartree–Fock's levels is off by 0.30 Å² (2.0%), but that is too few to judge. BEB on G₀W₀'s levels is off by 9.7%.", "The rates, and the cross sections away from the peak, aren't checked.", "On 23 measured first photoelectron bands of transition metals' compounds (mostly closed shells), G₀W₀ is off by a mean of 0.25 eV (2.6%) and at most 0.7 eV, which passes the limit of 5% that was set beforehand. Their deeper levels aren't checked.", "On 16 measured polarisabilities (of hydrides, halides, three metallocenes and OsO4), ωB97M-V is off by a mean of 0.31 Å³ (3.6%), which passes the limit of 6% that was set beforehand, as do its trends. It had no case like this one, so this counts as unchecked."], "vertical_ionisation_energy_eV": {"ωB97M-V": 11.65, "PBE0-D3(BJ)": 11.47, "r²SCAN-D4": 11.15, "B2GP-PLYP-D3(BJ)": 11.72, "CCSD(T)": 11.66}, "Hartree–Fock_orbitals_[binding_eV,kinetic_eV,electrons]": [[13.3, 57.2, 1], [13.6, 84.1, 1, "moved to the ionisation energy"], [14.0, 61.2, 1], [14.2, 87.7, 2], [14.3, 67.0, 1], [15.2, 77.7, 1], [15.7, 63.0, 1], [16.6, 81.9, 3], [17.3, 81.1, 3], [18.2, 67.0, 2], [18.4, 74.3, 2], [18.9, 70.6, 1], [19.6, 74.3, 2], [20.3, 69.2, 1], [21.9, 65.2, 2], [34.5, 78.4, 1], [40.1, 86.7, 1], [41.8, 105.3, 4], [74.8, 64.1, 4], [77.0, 64.2, 2], [125.7, 49.2, 2], [563.9, 794.7, 2], [714.8, 1013.5, 4]], "BEB_cross_section_Å²": {"12 eV": 0.00793, "15 eV": 0.177, "20 eV": 1.15, "30 eV": 3.53, "50 eV": 6.04, "70 eV": 7.06, "100 eV": 7.52, "200 eV": 6.86, "500 eV": 4.52, "1000 eV": 2.87}, "its_peak": {"eV": 110, "Å²": 7.54}, "BEB_rate_coefficient_for_Maxwellian_electrons_m³_per_s": {"kT = 2 eV": {"value": 3.1e-17, "with_the_methods'_highest_and_lowest_ionisation_energies": [3.1e-17, 3.5e-17]}, "kT = 3 eV": {"value": 4.3e-16, "with_the_methods'_highest_and_lowest_ionisation_energies": [4.3e-16, 4.6e-16]}, "kT = 5 eV": {"value": 4.4e-15, "with_the_methods'_highest_and_lowest_ionisation_energies": [4.4e-15, 4.6e-15]}, "kT = 10 eV": {"value": 3.3e-14, "with_the_methods'_highest_and_lowest_ionisation_energies": [3.3e-14, 3.4e-14]}}, "on_G₀W₀'s_levels": {"G₀W₀_levels_[binding_eV,kinetic_eV,electrons,make-up]": [[11.6, 88.2, 2, "48% Pt 5d, 41% F 2p"], [12.0, 87.6, 1, "50% F 2p, 49% Pt 5d"], [12.1, 56.2, 1, "65% Pt 5d"], [12.6, 58.0, 1, "66% Pt 5d"], [12.7, 79.0, 1, "54% Pt 5d, 37% O 2p"], [13.3, 78.0, 1, "56% F 2p, 38% O 2p"], [14.5, 81.5, 3, "88% F 2p"], [14.9, 82.2, 3, "93% F 2p"], [15.1, 61.3, 1, "57% Pt 5d, 28% O 2p"], [15.4, 79.4, 1, "59% F 2p, 38% O 2p"], [16.0, 68.5, 2, "52% F 2p, 48% Pt 5d"], [16.5, 69.9, 1, "43% O 2p, 25% Pt 5d"], [16.7, 63.3, 1, "47% Pt 5d, 35% F 2p"], [17.4, 62.5, 1, "57% O 2p, 41% Pt 5d"], [17.4, 73.5, 2, "44% F 2p, 27% Pt 5d"], [18.0, 73.2, 1, "34% Pt 5d, 31% F 2p"], [18.1, 62.5, 1, "54% Pt 5d, 29% O 2p"], [30.3, 81.0, 1, "83% O 2s"], [32.7, 85.1, 1, "86% O 2s"], [35.8, 106.4, 4, "94% F 2s"], [66.8, 64.8, 3, "100% Pt 5p", "DFT's"], [68.3, 64.4, 3, "98% Pt 5p", "DFT's"], [113.5, 50.3, 2, "99% Pt 5s", "DFT's"], [526.9, 794.0, 2, "100% O 1s", "DFT's"], [673.6, 1012.9, 4, "100% F 1s", "DFT's"]], "BEB_cross_section_Å²": {"12 eV": 0.0203, "15 eV": 0.491, "20 eV": 2.17, "30 eV": 5.03, "50 eV": 7.85, "70 eV": 8.9, "100 eV": 9.29, "200 eV": 8.25, "500 eV": 5.33, "1000 eV": 3.37}, "its_peak": {"eV": 101, "Å²": 9.29}, "BEB_rate_coefficient_for_Maxwellian_electrons_m³_per_s": {"kT = 2 eV": 7.4e-17, "kT = 3 eV": 8.7e-16, "kT = 5 eV": 7.5e-15, "kT = 10 eV": 4.9e-14}, "agreement": "Its first level, at 11.52 eV, is 2% below ωB97M-V's vertical ionisation energy without its spin–orbit shift. Its peak is 23% above that on Hartree–Fock's levels, and its rate at kT = 3 eV is 101% above theirs."}, "in_ωB97M-V": {"dipole_moment_D": 0.5, "mean_polarisability_Å³": 5.89}, "atoms_in_ωB97X-D3(BJ)_Å": "Pt 0.000 0.000 0.000; O -0.217 -0.211 -1.688; F 1.347 1.331 0.071; F -1.244 -1.231 0.728", "run_times": ["ωB97X-D3(BJ) relaxations of a neutral species, with its vibrations, and its single points in four functionals and with spin–orbit coupling, and its ions at that structure, its Hartree–Fock orbitals and its dipole in small fields, in PySCF (4 atoms): 886 s on 4 vCPUs (AMD EPYC).", "ωB97X-D3(BJ) single points of a neutral and its cation, with the neutral's Hartree–Fock orbitals and G0W0 levels, in PySCF (4 atoms): 41 s on 4 vCPUs (AMD EPYC)."]}